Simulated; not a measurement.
{"material": "amorphous In₈₈Al₆Si₆ oxide", "nominal_atomic_percent": {"Al": 2.37, "In": 34.78, "O": 60.47, "Si": 2.37}, "how_its_cells_were_made": "The learned potential PET-MAD-S 1.6 cooled 6 melts of about 100 atoms (starting temperature 3100 to 3600 K) at 75 to 220 K/ps, with its pressure corrected to DFT's, to 45% of their starting temperature, and then to 300 K in a few ps. VASP, in r²SCAN+rVV10 without spin, then relaxed each glass's atoms and volume at 0 K. Springs kept the hot anions from pairing. So fast a quench leaves more disorder than a real glass has, and the composition may really crystallise or unmix.", "cell": "Number 6 of 6. One cell's values scatter about the glass's.", "atoms_in_the_cell": {"Al": 2, "In": 36, "O": 61, "Si": 2}, "structure": {"method": "A learned potential's quench, last relaxed in r²SCAN+rVV10 by our DFT code.", "cubic_cell_side_angstrom": 11.005, "positions_angstrom": {"Al": [[10.3, 9.6, 9.04], [0.04, 6.48, 2.35]], "In": [[1.87, 2.52, 0.86], [10.38, 9.16, 3.24], [2.08, 1.96, 4.78], [7.65, 9.82, 5.6], [8.19, 2.46, 6.44], [5.63, 7.45, 4.3], [4.61, 10.9, 10.8], [1.21, 8.65, 0.05], [8.57, 6.5, 5.42], [10.28, 0.3, 0.53], [11.0, 5.95, 9.61], [7.03, 10.14, 1.96], [10.74, 0.48, 6.29], [7.45, 4.9, 9.77], [9.8, 3.78, 1.14], [7.35, 4.06, 3.7], [7.38, 8.88, 9.6], [3.76, 8.18, 8.97], [2.75, 10.3, 2.33], [4.13, 3.11, 9.51], [5.24, 1.19, 4.37], [10.94, 4.5, 4.99], [2.7, 5.81, 0.35], [5.52, 10.92, 7.73], [2.23, 0.28, 8.74], [10.89, 3.01, 9.12], [9.66, 1.48, 3.41], [3.84, 4.15, 3.16], [6.51, 2.41, 1.14], [7.67, 6.9, 1.78], [0.13, 8.15, 6.01], [8.01, 1.14, 9.36], [2.35, 5.61, 7.38], [2.58, 6.69, 4.34], [5.07, 4.05, 6.21], [2.81, 9.75, 5.64]], "O": [[10.97, 1.87, 1.76], [3.21, 0.21, 4.12], [3.98, 2.74, 4.99], [2.82, 9.64, 10.15], [9.37, 4.66, 9.22], [2.19, 6.65, 9.36], [6.21, 0.92, 2.64], [2.09, 7.57, 6.39], [10.38, 6.21, 6.23], [8.11, 5.13, 0.78], [0.68, 9.95, 1.66], [3.44, 3.88, 0.28], [6.59, 4.96, 7.4], [0.67, 10.01, 4.82], [0.46, 10.62, 9.88], [4.96, 9.58, 1.43], [1.78, 0.84, 6.67], [0.68, 7.38, 3.75], [10.52, 4.88, 2.89], [5.71, 3.79, 2.45], [5.68, 10.72, 5.7], [4.64, 6.83, 7.66], [2.73, 5.72, 2.46], [5.44, 9.52, 9.4], [3.21, 0.84, 1.02], [7.42, 6.13, 3.76], [8.94, 10.31, 9.95], [6.93, 9.03, 3.76], [9.39, 2.09, 10.6], [5.44, 7.1, 2.21], [8.36, 2.78, 2.38], [9.27, 8.53, 5.05], [4.63, 5.57, 4.76], [8.82, 0.67, 5.24], [7.42, 8.57, 0.63], [6.79, 1.74, 7.84], [0.01, 2.27, 4.88], [6.53, 2.82, 5.2], [0.71, 4.62, 8.1], [0.76, 6.68, 0.72], [2.28, 2.84, 2.89], [10.56, 8.0, 9.66], [6.82, 7.36, 6.26], [1.74, 2.1, 9.69], [9.13, 10.72, 2.32], [4.26, 1.09, 9.05], [6.67, 0.61, 0.02], [10.6, 9.69, 7.36], [7.51, 9.92, 7.7], [7.06, 6.89, 8.95], [3.75, 4.08, 7.77], [9.74, 1.77, 7.76], [2.87, 8.3, 1.67], [3.78, 8.42, 4.34], [8.85, 4.14, 5.29], [0.48, 4.13, 10.99], [6.16, 3.36, 10.25], [4.37, 7.2, 10.89], [3.51, 9.88, 7.55], [1.94, 4.85, 5.34], [9.62, 7.53, 2.17]], "Si": [[4.46, 8.01, 1.3], [6.22, 6.55, 7.57]]}}, "density": {"method": "The volume that VASP's r²SCAN+rVV10 gave after the learned potential's quench.", "known_error": "It was 4% from the measured density (root mean square) in 45 oxide glasses and dense films.", "g_per_cm3": 6.5}, "thermal_conductivity": {"method": "Calculated by the harmonic theory of Allen and Feldman, in r²SCAN+rVV10 without spin, by our plane-wave PAW DFT code. That relaxed the cell's atoms again at its volume, to 0.003 eV/Å, and found its force constants by perturbation theory, at 500 eV and Γ. They were interpolated to 4×4×4 wavevectors, with the long-ranged forces of the Born charges. A mode's diffusivity sums its couplings to the others by the heat flux, and we gave that sum's delta function a Gaussian's standard deviation of 1 meV, which is four spacings of the lower half of the modes. The modes have Bose–Einstein statistics, and the structure is frozen at every temperature. Anharmonicity, the long free paths of sound waves, any electrons' heat and a film's interfaces are left out.", "known_error": "It usually reads low, and it failed its check on films. For about 55 bulk oxide glasses at room temperature, it gave a median 0.8 of the measured value, and 0.65 to 1.1 for eight in ten. About a quarter of those were measured as diffusivities, which we multiplied by our own heat capacities. For 19 oxide and nitride films the median was 0.8 too, but that range was 0.5 to 1.6, and it predicted the changes between one laboratory's films no better than assuming none. In–Zn and In–Ga–Zn oxides read 0.45 to 0.75, and no oxide of Hf or Zr could be checked. Other temperatures are nearly unchecked, and the cold values can be much lower still, as Si₃N₄'s was at 100 K.", "at_300_k_w_per_m_k": 0.775, "along_x_y_and_z_at_300_k_w_per_m_k": [0.76, 0.797, 0.769], "by_temperature_w_per_m_k": {"100 K": 0.453, "150 K": 0.586, "200 K": 0.675, "250 K": 0.735, "300 K": 0.775, "400 K": 0.824, "500 K": 0.85, "600 K": 0.865}}, "dielectric_response": {"method": "Perturbation theory in r²SCAN+rVV10 by our DFT code, on a shifted 2×2×2 mesh, with the ions' part from the harmonic modes at Γ. One soft mode can dominate that part in a cell.", "known_error": "These weren't themselves checked against measurements. In 356 oxide cells both constants were a median 2% above those of a method in VASP, whose static constant erred by about 25% against measured oxides. That one was 1.6 to 1.8 times too high for five of nine films with much La or Zr, and only 0.4 to 0.6 of the four highest measured constants, those of Nb₂O₅, SrTa₂O₆, LaLuO₃ and a bismuth borate.", "electronic_dielectric_constant": 4.32, "static_dielectric_constant": 15.2, "mean_born_charges_e": {"Al": 2.65, "In": 3.25, "O": -2.11, "Si": 3.23}}, "notes_on_the_results": {"remarks": ["3 of the 6 melts showed Bragg peaks at first, and ended amorphous only when cooled again, faster."]}, "run_times": ["r²SCAN+rVV10 relaxation, perturbation theory with a field and Allen–Feldman sums in our DFT code (101 atoms): 715 s on 16 vCPUs (AMD EPYC)."]}